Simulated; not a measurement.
{"formula": "RbDy2Cl7", "space_group": "Pnma", "property": "effective masses", "method": {"name": "r²SCAN+rVV10 without spin–orbit coupling or phonons, as the bare bands' conductivity masses, averaged over each edge's carriers at 300 K", "program": "Our DFT code and BoltzTraP2 26.3.1"}, "notes": ["A carrier's mass is the harmonic mean over directions.", "The distance to the next band is the least at one k-point, among the states within 0.1 eV of the edge.", "Real 4f levels, which are left out, can lie within the gap, and then take the place of a band edge.", "Coordinates of k are in the reciprocal axes of the conventional cell.", "The remaining notes are on the crystal's structure and ground state.", "Dy is calculated as trivalent, with its 4f electrons held in the core, so their moment and levels are left out. Its PAW file is pslibrary's, regenerated with an added f projector that was set by agreement with VASP.", "The gap in r²SCAN+rVV10 is usually too narrow, but the 4f levels that are left out, above all Pr's and Tb's, can really lie inside a wide gap, and make the real one narrower still."], "caution": "Some of these results are doubtful; see the notes after them.", "values": {"electron_mass_mₑ": 1.4, "electron_masses_by_direction_mₑ": {"along b": 0.9, "along c": 1.5, "along a": 3.4}, "electron_density_of_states_mass_mₑ": 1.6, "effective_density_of_conduction_states_at_300_K_per_cm3": 4.8e+19, "conduction_bottom_at": "Γ", "distance_to_the_next_conduction_band_eV": 0.0, "hole_mass_mₑ": 3.6, "hole_masses_by_direction_mₑ": {"along b": 1.3, "along c": 20, "along a": 45}, "hole_density_of_states_mass_mₑ": 6.7, "effective_density_of_valence_states_at_300_K_per_cm3": 4.3e+20, "valence_top_at": "near k = (0, 0, 0.33)", "distance_to_the_next_valence_band_eV": 0.0}, "structure": {"cell": {"a": 12.595, "b": 6.89, "c": 12.582}, "sites": [["Rb", "4c", 0.0488, 0.25, 0.1914], ["Dy", "4c", 0.2339, 0.25, 0.5366], ["Dy", "4c", 0.2496, 0.25, 0.8391], ["Cl", "4c", 0.3992, 0.25, 0.684], ["Cl", "8d", 0.1137, 0.0096, 0.4177], ["Cl", "8d", 0.1285, 0.0095, 0.9575], ["Cl", "8d", 0.1722, 0.0038, 0.6901]], "relaxed_in": "r²SCAN+rVV10", "starting_structure": "a measured one from the Crystallography Open Database"}, "ground_state": {"method": "r²SCAN+rVV10", "program": "our DFT code", "energy_above_hull_meV_per_atom": 0, "magnetic_order_without_4f_moments": "none"}, "notes_on_the_results": {"on_the_method": {"known_error": "We have no test on bands as narrow as its holes', whose masses depend strongly on the functional, and whose real carriers often hop as small polarons."}}, "run_times": {"this_property": ["Our DFT code, r²SCAN+rVV10 single point with band energies, 6 runs (40 atoms, 8 k-points): from 20 s (bands at 16 k-points) to 2.2 min (bands at 320 k-points) on 16 vCPUs (AMD EPYC), summing to 7.4 min.", "BoltzTraP2, band interpolation and Boltzmann transport (40 atoms, 26 bands, 307 irreducible k-points): 12 s on 4 vCPUs (AMD EPYC).", "Together these used 2.0 vCPU-hours."]}}